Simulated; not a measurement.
{"formula": "CsRbRhF6", "space_group": "P3m1", "property": "a calculation that gave no result", "of": {"calculation": "magnetocrystalline anisotropy", "settings": {"functional": "r2SCAN", "self-consistent": false}}, "method": {"name": "magnetocrystalline anisotropy, for the crystal as relaxed in r²SCAN", "program": "dft"}, "notes": ["The remaining notes are on the crystal's structure and ground state.", "r²SCAN can choose the wrong magnetic order, or give one to a crystal that really has none."], "caution": "The crystal's structure or ground state is in some doubt; see the notes after the results.", "structure": {"cell": {"a": 6.077, "c": 4.911}, "sites": [["Cs", "1a", 0, 0, 0], ["Rb", "1b", "1/3", "2/3", 0.4211], ["Rh", "1c", "2/3", "1/3", 0.703], ["F", "3d", 0.5138, 0.4862, 0.9189], ["F", "3d", 0.8177, 0.1823, 0.4834]], "relaxed_in": "r²SCAN", "starting_structure": "a calculated one from the Alexandria database"}, "ground_state": {"method": "r²SCAN", "program": "dft", "energy_above_hull_meV_per_atom": 7, "magnetic_order": "antiferromagnetic"}, "notes_on_the_results": {"notes": ["The anisotropy is not settled, since the spins' response to spin–orbit coupling could not be solved in second variation. Self-consistent runs, which don't need that response, weren't made.", "The remaining notes are on the crystal's structure and ground state.", "Without a U, the gap in r²SCAN of a compound with moments on an open d shell can be several times too narrow.", "The ground state leaves out spin–orbit coupling, which is strong on Rh, and can change or remove the moments, and with them the order and any gap."]}, "run_times": {"this_calculation": ["r²SCAN single point with force-theorem magnetic anisotropy, stopped by an error (18 atoms, 75 k-points, spin-polarised): 56 s on 16 vCPUs (Intel Xeon).", "r²SCAN single point (18 atoms, 75 k-points, spin-polarised): 42 s on 4 vCPUs (Intel Xeon).", "pymatgen, Ewald sums of magnetic dipoles: 1 s on 4 vCPUs (AMD EPYC).", "Together these used 18 vCPU-minutes."]}}